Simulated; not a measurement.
{"formula": "HfFe4P12", "space_group": "Im-3", "property": "orbital make-up of the electronic states", "method": {"name": "r²SCAN, with Löwdin's projections of the states", "program": "our DFT code", "known_error": "In our tests on 61 crystals, our DFT code and VASP agreed within 0.05 eV on a centre and 1 point on a share nine times in ten, but another choice of orbitals often changes a share by 10 to 60% of itself, and typically moves a centre by 0.1 eV, or by 0.3 for an early metal's d and 0.7 for a metal's p."}, "notes": ["Our DFT code projects the states on free atoms' orbitals, made orthogonal by Löwdin's method, and our own script averages over energy, so counts and shares are approximate.", "A shell's centre is the mean energy of the middle 80% of its filled states, over all its element's atoms, and its marks are the means around their 10% and 90% points. Its count includes its share of the bonds, so a formally empty shell has one too.", "Energies are from the Fermi level, and states are counted down to −12 eV, or −17 for Hf 5d and P 3p. A shell may have gaps between its marks, so its centre is a mean and needn't be a level. Weight in a distant band can pull a mark far out, and the centre too.", "Densities of states are of both spins, and are converged to about 5%, except beside narrow peaks and in dips. Those at the Fermi level are averaged over about 0.1 eV, so beside a steep edge they take in its tail.", "The rest of the states lies in shells that aren't named, such as most elements' outer s, or in no orbital, as between the atoms. Most metals' empty p shells aren't projected on, so their neighbours' counts and shares take in part of that weight.", "These states are calculated without spin–orbit coupling, which would split Hf 5d.", "The remaining notes are on the crystal's structure and ground state.", "r²SCAN puts the magnetic metals Cr, Fe and Co too low in energy beside many of their compounds, so one that has been made can seem unstable, most of all where that element is among its competing phases."], "structure": {"cell": {"a": 7.712}, "sites": [["Hf", "2a", 0, 0, 0], ["Fe", "8c", 0.25, 0.25, 0.25], ["P", "24g", 0, 0.1483, 0.3476]], "relaxed_in": "r²SCAN", "starting_structure": "a calculated one from the Alexandria database"}, "values": {"filled_shells": {"Hf 5d": {"electrons_per_atom": 2.9, "centre_eV": -4.51, "lower_mark_eV": -10.9, "upper_mark_eV": -1.5}, "Fe 3d": {"electrons_per_atom": 7.1, "centre_eV": -2.3, "lower_mark_eV": -5.1, "upper_mark_eV": -1.1}, "P 3p": {"electrons_per_atom": 3.4, "centre_eV": -4.75, "lower_mark_eV": -10.0, "upper_mark_eV": -1.7}}, "states_at_the_fermi_level_per_eV_per_atom": null, "mean_states_per_eV_per_atom_in_ranges_from_the_fermi_level": {"−1.5 to 0 eV": 0.54, "−0.3 to 0 eV": 0.011, "0 to 0.3 eV": 0.36, "0 to 1.5 eV": 0.39}, "shares_at_the_fermi_level_percent": {"Hf 5d": 36, "Fe 3d": 29, "P 3p": 26, "the rest": 9}, "states_at_the_fermi_level_per_eV_per_atom_of_its_element": null}, "ground_state": {"method": "r²SCAN", "program": "our DFT code", "energy_above_hull_meV_per_atom": 86, "magnetic_order": "none"}, "notes_on_the_results": {"notes": ["No value is given for the states at the Fermi level, since the states vary too steeply with energy there for an average to describe them.", "Within 1.5 eV of the Fermi level the density of states, per eV and atom and averaged over about 0.1 eV, is highest (1.47) at −1.45 eV. It stays above half of that from −2.03 to −0.93 eV, which reaches beyond those 1.5 eV. Within 1.5 eV of the Fermi level it is lowest (0.011) at −0.20 eV."]}, "run_times": {"this_property": ["Our DFT code, r²SCAN single point with density of states (17 atoms, 7×7×7 k-mesh, 12×12×12 k-mesh for the density of states): 16 s on 16 vCPUs (Intel Xeon)."]}}